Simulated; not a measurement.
{"formula": "Ba2CoF6", "space_group": "P-1", "property": "magnetic ordering temperature, exchange couplings and magnons", "method": {"name": "r²SCAN+U (U = 2.3 eV on Co) fit to collinear orders' energies, with a classical Monte Carlo", "program": "The DFT code and UppASD 6.0.2", "known_error": "On oxides and fluorides with a U it was mostly too low, and came within a quarter of the measured ordering temperature for 7 of 9 in our first test but only 1 of 11 in a second, where it gave 0.1 to 2 times the measured one, and it was far too high for a ferromagnetic iodide."}, "notes": ["The couplings are from the energies of collinear orders, with the relaxed crystal held. 18 runs were made, in cells of up to 36 atoms. The k-meshes have 18 to 36 points.", "The Curie–Weiss temperature is much rougher than an ordering temperature, and can have the wrong sign where couplings compete.", "A coupling's neighbours are the number of such pairs that an atom of its first site has, on average.", "With the same couplings, quantum spins S would have mean-field and Curie–Weiss temperatures (S + 1)/S times as large as these classical ones.", "With a U the couplings and magnons may still be too strong. Classical spins order too low, which can hide that in the temperature.", "An element's sites are numbered as they come in the structure.", "The remaining notes are on the crystal's structure and ground state.", "The crystal's structure is within 0.1 Å of space group Cmce.", "In our tests on five chlorides and bromides, the gap in r²SCAN with a U was up to 1.5 eV too narrow. We have tested no fluoride, whose gap may be several eV too narrow.", "r²SCAN+U can choose the wrong magnetic order, or give one to a crystal that really has none.", "With a U, an order of the d orbitals can distort a crystal far more than it really does."], "caution": "Some of these results are doubtful; see the notes after them.", "values": {"curie_temperature_K": 38, "mean_field_temperature_K": 92, "curie_weiss_temperature_K": -93, "model_keeps_the_order": true, "magnon_bandwidth_meV": 16, "mean_spins_with_what_they_induce_μB": {"Co1": 3.0, "Co2": 3.0}, "chief_couplings": [{"pair": "Co1–Co2", "distance_Å": 4.08, "neighbours": 2, "spins": "opposed", "J_meV": -6.89}, {"pair": "Co1–Co2", "distance_Å": 4.08, "neighbours": 2, "spins": "opposed", "J_meV": -5.05}, {"pair": "Co1–Co1", "distance_Å": 5.77, "neighbours": 2, "spins": "parallel", "J_meV": -0.05}, {"pair": "Co1–Co1", "distance_Å": 5.77, "neighbours": 2, "spins": "parallel", "J_meV": -0.04}, {"pair": "Co1–Co1", "distance_Å": 8.15, "neighbours": 2, "spins": "parallel", "J_meV": 0.0}, {"pair": "Co2–Co2", "distance_Å": 5.77, "neighbours": 2, "spins": "parallel", "J_meV": -0.05}, {"pair": "Co2–Co2", "distance_Å": 5.77, "neighbours": 2, "spins": "parallel", "J_meV": -0.04}]}, "structure": {"cell": {"a": 5.771, "b": 5.772, "c": 8.658, "alpha": 109.36, "beta": 90.04, "gamma": 90.17}, "sites": [["Ba", "2i", 0.0014, 0.3468, 0.6961], ["Ba", "2i", 0.4995, 0.1516, 0.3018], ["Co", "1a", 0, 0, 0], ["Co", "1e", 0.5, 0.5, 0], ["F", "2i", 0.0017, 0.1195, 0.2403], ["F", "2i", 0.1982, 0.6982, 0], ["F", "2i", 0.2499, 0.5017, 0.4997], ["F", "2i", 0.2505, 0.0013, 0.5001], ["F", "2i", 0.3055, 0.1931, 0.9974], ["F", "2i", 0.4994, 0.3816, 0.7599]], "relaxed_in": "r²SCAN+U (U = 2.3 eV on Co)", "starting_structure": "a guess, made by putting other elements into another crystal's structure, and relaxing or resizing it with learned potentials"}, "ground_state": {"method": "r²SCAN+U", "program": "dft", "energy_above_hull_meV_per_atom": 2, "magnetic_order": "ferrimagnetic"}, "notes_on_the_results": {"notes": ["They are fitted to E = −Σ J e·e over pairs of unit vectors, so a positive J favours parallel spins. There are 8 couplings, out to 8.7 Å, which take in those of longer bonds. Of the couplings, 1 is too small to tell from none, and taken as none. The fit has no separate term for 3 bonds within that reach, the shortest at 8.15 Å, so their couplings are either missing or taken in by others. The fit misses the energies by 0.00 meV per spin, where those energies span 24 meV per spin.", "All of one atom's couplings add up to: Co1 +23.7, Co2 +23.7 meV. In such a sum each counts as positive where it favours this order. In the model, parallel spins lie 24 meV per spin above this order, with the structure held.", "In the model this order is stable against every small turn, so no spiral, canting or other order lies lower.", "In one direction its order has next to no stiffness, since its layers or chains are hardly coupled or since couplings cancel, and a lone layer or chain of such spins never quite orders. So the Monte Carlo's figure is only an estimate: the temperature at which the order spreads across the finite sample that was simulated, or across one of its layers. Whether and where the real crystal orders would depend on its anisotropy and on quantum fluctuations, which are left out.", "The magnons are from linear spin-wave theory without anisotropy, and long waves travel at 7.4 km/s in the fastest direction. The long waves' speed in the slowest direction couldn't be settled.", "The remaining notes are on the crystal's structure and ground state.", "The crystal's relaxation began in space group Cmce with 18 atoms in the primitive cell, and didn't keep that symmetry.", "Its opposed Co moments are equal, as in an antiferromagnet, and it counts as ferrimagnetic only because no symmetry relates their sites."]}, "run_times": {"this_property": ["r²SCAN+U single point, 18 runs (spin-polarised): from 12 s (18 atoms, 36 k-points) to 63 s (36 atoms, 24 k-points) on 16 vCPUs (AMD EPYC), summing to 8.2 min.", "UppASD, classical Heisenberg Monte Carlo temperature scan with the model's ground state and spin waves (2 spins and 9 couplings per cell, supercells of some thousands of spins): 32 s on 16 vCPUs (Intel Xeon).", "Together these used 2.3 vCPU-hours."]}}